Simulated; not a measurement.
{"material": "YSi on InAlAs₂(110)", "family": "semiconductors under one contact", "design": {"semiconductor": "InAlAs2", "face": "(110)", "contact": "YSi"}, "name": "YSi on InAlAs₂(110)", "semiconductor": "InAlAs2", "semiconductor_face": "(110)", "contact": "YSi", "contact_structure": "CrB type", "contact_space_group": "Cmcm", "spin": "none, so any magnetic order is left out", "terminating_element": null, "segregated_element": null, "method": "Periodic cells of alternating semiconductor and contact, each with two interfaces and its own orientation of the contact, which takes the strain. The learned potential PET-MAD chose each cell's endings and arrangement. Our DFT code then relaxed all but the semiconductor's middle in r²SCAN (PAW, 480 eV). A barrier joins r²SCAN's Fermi level to the bulk's HSE06 band edges through the electrostatic potential in that middle, with spin–orbit coupling in the valence edge. It and the interface energy are means of the cell's two interfaces. The interface energy is against the bulk semiconductor and the strained contact, whose strain energy is the learned potential's, at the chemical potentials given, which are in the middle of any range that is left free, and against the pure element for any added atoms. That with no reservoir has each cell at the potentials that favour it least, of those that the two crystals allow with the difference between the two mixed elements held as given. A relaxation has settled once its forces are under 0.12 eV/Å and the next step promises under 0.03 eV, or once they are under 0.35 eV/Å and two steps have gained under 0.03 eV.", "check_against_measurements": {"summary": "The calculated electron barriers were compared with 84 published values, for cleanly laid metals and a few silicides on 16 semiconductors, and their difference between two semiconductors under one contact was 0.42 eV off (root mean square), or 0.38 eV without two partly finished cases. Diamond, SiC, GaN and ZnO were then set aside, as their barriers had been 0.6 to 1.2 eV off in separate checks of changing the contact, and on the other eleven it was 0.30 eV off, against 0.58 eV for predicting none, with barriers that were 0.16 eV too low on average, and nearly 0.4 eV on ZnS, ZnTe and CdTe. The difference between two contacts on one III–V crystal was worse than predicting none, and so was that between two nitrides or other such compounds on Si or Ge. On Ge, counting a later comparison, six of the seven contacts that were calculated under 0.35 eV measure 0.49 to 0.60. The ordered alloys, InAs, GaSb, AlSb, AlP, BP, BAs, BeTe, CdSe, the polar faces of CdS, compound contacts on any of these but Si and Ge, hole barriers, interface energies and the effect of changing the face are unchecked.", "properties": {"electron barrier": {"bar": "missed, with an error in a change of 0.42 eV, against a bar of 0.40 and 1.50 for predicting no change, once two partly finished cases are counted", "least_change_taken_as_resolved": "0.45 eV"}}, "failed": {"a barrier's change between two contacts on one III–V crystal": "an error in a change of 0.22 eV, against a bar of 0.40 and 0.17 for predicting no change", "a barrier's change between two nitrides or other such compounds on Si or Ge": "an error in a change of 0.36 eV, against a bar of 0.40 and 0.26 for predicting no change"}}, "notes": ["arsenic's chemical potential is against its layers as r²SCAN relaxed them, which lie much further apart than in grey arsenic", "every interface is clean and at 0 K; the search lets the outer 3 to 4 Å of each crystal mix, which for a reactive metal can take up most or all of the contact, as that may be only 11 Å thick", "the search is short and can miss the lowest arrangement, and the barriers have no image lowering or band bending", "the k-mesh is shifted to leave out the zone's centre, so states at a band's very edge aren't sampled; a negative barrier means that the Fermi level lies in the band, and its size is rough", "VASP supplied the band edges' small steps from the k-mesh to the true extrema, and the spin–orbit shift", "the two mixed elements' chemical potentials differ as the energies of formation of InAs and AlAs do, or as nearly as the contact allows", "InAlAs₂ is an ordered crystal, which stands for the alloy with equal parts"], "caution": "Some of these results are doubtful; see the notes after them.", "electron_barrier_eV": 0.3, "hole_barrier_eV": 1.06, "hse06_band_gap_eV": 1.36, "interface_energy_J_per_m2": 0.04, "interface_energy_with_no_reservoir_J_per_m2": 0.79, "values_are": "means over the cells", "cells_without_a_result": 0, "barrier_standard_error_eV": 0.1, "barrier_standard_error_is": "from the difference between a cell's two interfaces", "chemical_potentials_against_the_elements_eV": {"In": -0.37, "Al": -0.85, "As": -0.37, "Y": -0.92, "Si": -0.92}, "cells": [{"contact_face": "(010)", "contact_strains_percent": [6.2, -6.5], "area_angstrom2": 98.1, "formula": "Al22As50In22Si24Y35", "electron_barrier_eV": 0.24, "hole_barrier_eV": 1.12, "interface_energy_J_per_m2": -0.31, "depth_of_the_deepest_atom_whose_bonding_differs_from_the_bulks_angstrom": 4.0, "k_mesh": [4, 2, 1], "largest_force_eV_per_angstrom": 0.078, "relaxation_settled": true, "thickest_mixed_layer_angstrom": 2.9, "contact_atoms": 59, "contact_atoms_over_3.6_angstrom_from_the_semiconductors": 34, "structure_from_the_learned_potential": {"lattice_angstrom": [[0.0, 5.901, 0.0], [-16.622, 0.0, 0.0], [-5.808, 1.835, 37.788]], "species": ["Si", "Si", "Si", "Si", "Si", "Si", "Y", "Y", "Y", "Y", "Y", "Y", "Al", "Al", "As", "Y", "Y", "Y", "As", "Y", "As", "As", "As", "Y", "As", "In", "As", "As", "As", "In", "In", "In", "As", "Al", "Al", "Al", "Al", "As", "As", "As", "As", "As", "As", "As", "In", "In", "In", "In", "Al", "As", "Al", "As", "Al", "As", "Al", "As", "As", "As", "As", "As", "In", "In", "In", "In", "Al", "As", "Al", "As", "Al", "As", "Al", "As", "As", "As", "As", "As", "In", "In", "In", "In", "Al", "As", "Al", "As", "Al", "As", "Al", "As", "As", "As", "As", "In", "In", "In", "In", "As", "Al", "As", "Al", "Al", "Al", "As", "As", "As", "Y", "In", "As", "Y", "As", "Y", "Y", "Y", "As", "As", "Y", "As", "In", "Y", "Y", "Y", "Y", "Y", "Y", "Si", "Si", "Si", "Si", "Si", "Si", "Si", "Si", "Si", "Si", "Si", "Si", "Y", "Y", "Y", "Y", "Y", "Y", "Y", "Y", "Y", "Y", "Y", "Y", "Si", "Si", "Si", "Si", "Si", "Si"], "cartesian_positions_angstrom": [[-2.072, 1.982, -15.614], [-7.666, 1.675, -15.343], [-10.472, 4.829, -15.45], [-16.031, 5.021, -15.478], [-13.21, 2.045, -15.444], [-5.044, 4.595, -15.108], [-13.231, 4.99, -14.882], [-7.809, 4.562, -14.585], [-2.211, 4.834, -14.744], [-10.445, 1.879, -14.712], [-16.003, 2.111, -14.744], [-4.745, 1.766, -14.428], [-8.0, 0.982, -12.726], [-1.801, 2.568, -12.435], [-2.595, 6.107, -12.319], [-13.162, 2.164, -12.399], [-16.165, 5.169, -12.25], [-5.18, 4.818, -12.128], [-13.353, 5.199, -12.177], [-10.57, 5.07, -11.762], [-15.89, 2.189, -11.843], [-10.231, 2.091, -11.83], [-5.981, 1.954, -11.717], [-3.74, 1.392, -10.055], [-8.421, 4.81, -9.543], [-1.697, 3.453, -9.732], [-12.282, 4.496, -9.359], [-4.224, 4.527, -9.3], [-16.361, 5.007, -9.352], [-6.524, 3.102, -9.274], [-14.583, 3.076, -9.316], [-10.248, 2.9, -9.154], [-2.104, 1.471, -7.448], [-8.292, 5.841, -7.294], [-12.473, 5.82, -7.29], [-4.107, 5.87, -7.208], [-0.019, 6.027, -7.189], [-6.225, 1.346, -7.333], [-14.508, 1.378, -7.302], [-10.362, 1.237, -7.214], [-12.467, 4.554, -5.194], [-8.311, 4.554, -5.194], [-4.156, 4.554, -5.194], [0.0, 4.554, -5.194], [-14.545, 2.951, -5.194], [-10.389, 2.951, -5.194], [-6.233, 2.951, -5.194], [-2.078, 2.951, -5.194], [-12.467, 0.0, -3.117], [-14.545, 1.348, -3.117], [-8.311, 0.0, -3.117], [-10.389, 1.348, -3.117], [-4.156, 0.0, -3.117], [-6.233, 1.348, -3.117], [0.0, 0.0, -3.117], [-2.078, 1.348, -3.117], [-12.467, 4.554, -1.039], [-8.311, 4.554, -1.039], [-4.156, 4.554, -1.039], [0.0, 4.554, -1.039], [-14.545, 2.951, -1.039], [-10.389, 2.951, -1.039], [-6.233, 2.951, -1.039], [-2.078, 2.951, -1.039], [-12.467, 0.0, 1.039], [-14.545, 1.348, 1.039], [-8.311, 0.0, 1.039], [-10.389, 1.348, 1.039], [-4.156, 0.0, 1.039], [-6.233, 1.348, 1.039], [0.0, 0.0, 1.039], [-2.078, 1.348, 1.039], [-12.467, 4.554, 3.117], [-8.311, 4.554, 3.117], [-4.156, 4.554, 3.117], [0.0, 4.554, 3.117], [-14.545, 2.951, 3.117], [-10.389, 2.951, 3.117], [-6.233, 2.951, 3.117], [-2.078, 2.951, 3.117], [-12.467, 0.0, 5.194], [-14.545, 1.348, 5.194], [-8.311, 0.0, 5.194], [-10.389, 1.348, 5.194], [-4.156, 0.0, 5.194], [-6.233, 1.348, 5.194], [0.0, 0.0, 5.194], [-2.078, 1.348, 5.194], [-4.196, 4.617, 7.264], [-12.443, 4.563, 7.31], [-0.046, 4.618, 7.312], [-2.121, 3.022, 7.203], [-6.263, 2.951, 7.227], [-14.609, 2.974, 7.296], [-10.315, 2.797, 7.323], [-8.352, 4.643, 7.428], [-12.784, 0.558, 8.835], [-2.196, 1.49, 9.391], [-6.859, 5.179, 9.437], [-0.202, 5.83, 9.535], [-4.232, 5.835, 9.525], [-14.858, 1.539, 9.534], [-6.189, 1.653, 9.496], [-10.702, 1.546, 9.664], [-10.466, 4.515, 10.061], [-2.147, 3.766, 10.927], [-7.919, 4.157, 11.431], [-5.188, 3.67, 11.821], [-13.104, 3.829, 11.915], [-13.186, 0.882, 12.086], [-7.943, 1.204, 12.023], [-15.889, 3.553, 12.182], [-16.047, 0.54, 12.128], [-5.014, 0.66, 12.054], [-2.234, 0.704, 12.156], [-10.461, 5.829, 12.53], [-10.684, 3.128, 13.038], [-8.008, 4.055, 14.591], [-2.333, 3.746, 14.62], [-13.379, 3.691, 14.858], [-5.079, 0.955, 14.717], [-16.126, 0.736, 14.843], [-10.603, 0.804, 15.054], [-7.803, 1.184, 15.268], [-16.182, 3.679, 15.423], [-2.311, 0.819, 15.383], [-5.143, 3.887, 15.356], [-13.394, 0.757, 15.642], [-10.705, 3.728, 15.832], [-6.525, 2.476, 16.892], [-3.741, 5.298, 16.919], [-12.087, 2.18, 17.249], [-9.342, 5.125, 17.219], [-0.972, 2.281, 16.973], [-14.823, 5.143, 17.1], [-6.549, 5.414, 17.641], [-3.746, 2.375, 17.682], [-12.102, 5.132, 17.969], [-9.255, 2.238, 17.846], [-0.986, 5.209, 17.737], [-14.851, 2.2, 17.863], [-6.513, 2.421, 19.971], [-3.78, 5.35, 19.971], [-12.032, 2.117, 20.26], [-9.348, 5.28, 20.135], [-0.995, 2.301, 20.032], [-14.838, 5.107, 20.147], [-6.533, 5.387, 20.708], [-3.784, 2.429, 20.734], [-12.076, 5.083, 21.016], [-9.244, 2.385, 20.807], [-1.011, 5.232, 20.75], [-14.844, 2.154, 20.881]]}, "structure_relaxed_in_r2scan": {"lattice_angstrom": [[0.0, 5.901, 0.0], [-16.622, 0.0, 0.0], [-5.839, 1.758, 37.773]], "species": ["Si", "Si", "Si", "Si", "Si", "Si", "Y", "Y", "Y", "Y", "Y", "Y", "Al", "Al", "As", "Y", "Y", "Y", "As", "Y", "As", "As", "As", "Y", "As", "In", "As", "As", "As", "In", "In", "In", "As", "Al", "Al", "Al", "Al", "As", "As", "As", "As", "As", "As", "As", "In", "In", "In", "In", "Al", "As", "Al", "As", "Al", "As", "Al", "As", "As", "As", "As", "As", "In", "In", "In", "In", "Al", "As", "Al", "As", "Al", "As", "Al", "As", "As", "As", "As", "As", "In", "In", "In", "In", "Al", "As", "Al", "As", "Al", "As", "Al", "As", "As", "As", "As", "In", "In", "In", "In", "As", "Al", "As", "Al", "Al", "Al", "As", "As", "As", "Y", "In", "As", "Y", "As", "Y", "Y", "Y", "As", "As", "Y", "As", "In", "Y", "Y", "Y", "Y", "Y", "Y", "Si", "Si", "Si", "Si", "Si", "Si", "Si", "Si", "Si", "Si", "Si", "Si", "Y", "Y", "Y", "Y", "Y", "Y", "Y", "Y", "Y", "Y", "Y", "Y", "Si", "Si", "Si", "Si", "Si", "Si"], "cartesian_positions_angstrom": [[-2.117, 2.027, -15.635], [-7.685, 1.707, -15.299], [-10.502, 4.866, -15.408], [-16.065, 5.085, -15.502], [-13.24, 2.118, -15.459], [-5.068, 4.529, -15.034], [-13.271, 5.059, -14.925], [-7.834, 4.608, -14.582], [-2.238, 4.869, -14.78], [-10.478, 1.939, -14.726], [-16.052, 2.164, -14.813], [-4.758, 1.725, -14.41], [-8.059, 1.06, -12.776], [-1.971, 2.615, -12.566], [-2.513, 6.069, -12.302], [-13.22, 2.25, -12.378], [-16.154, 5.277, -12.245], [-5.066, 4.702, -12.112], [-13.327, 5.286, -12.213], [-10.545, 5.112, -11.772], [-16.02, 2.349, -11.955], [-10.28, 2.123, -11.819], [-6.022, 1.849, -11.675], [-3.726, 1.408, -10.092], [-8.389, 4.788, -9.523], [-1.614, 3.414, -9.779], [-12.26, 4.535, -9.336], [-4.185, 4.506, -9.272], [-16.313, 5.02, -9.353], [-6.485, 3.088, -9.268], [-14.545, 3.077, -9.378], [-10.248, 2.934, -9.124], [-2.103, 1.478, -7.438], [-8.278, 5.838, -7.299], [-12.474, 5.841, -7.284], [-4.094, 5.871, -7.212], [-0.02, 6.026, -7.205], [-6.208, 1.338, -7.314], [-14.508, 1.398, -7.302], [-10.351, 1.236, -7.206], [-12.467, 4.554, -5.194], [-8.311, 4.554, -5.194], [-4.156, 4.554, -5.194], [0.0, 4.554, -5.194], [-14.545, 2.951, -5.194], [-10.389, 2.951, -5.194], [-6.233, 2.951, -5.194], [-2.078, 2.951, -5.194], [-12.467, 0.0, -3.117], [-14.545, 1.348, -3.117], [-8.311, 0.0, -3.117], [-10.389, 1.348, -3.117], [-4.156, 0.0, -3.117], [-6.233, 1.348, -3.117], [0.0, 0.0, -3.117], [-2.078, 1.348, -3.117], [-12.467, 4.554, -1.039], [-8.311, 4.554, -1.039], [-4.156, 4.554, -1.039], [0.0, 4.554, -1.039], [-14.545, 2.951, -1.039], [-10.389, 2.951, -1.039], [-6.233, 2.951, -1.039], [-2.078, 2.951, -1.039], [-12.467, 0.0, 1.039], [-14.545, 1.348, 1.039], [-8.311, 0.0, 1.039], [-10.389, 1.348, 1.039], [-4.156, 0.0, 1.039], [-6.233, 1.348, 1.039], [0.0, 0.0, 1.039], [-2.078, 1.348, 1.039], [-12.467, 4.554, 3.117], [-8.311, 4.554, 3.117], [-4.156, 4.554, 3.117], [0.0, 4.554, 3.117], [-14.545, 2.951, 3.117], [-10.389, 2.951, 3.117], [-6.233, 2.951, 3.117], [-2.078, 2.951, 3.117], [-12.467, 0.0, 5.194], [-14.545, 1.348, 5.194], [-8.311, 0.0, 5.194], [-10.389, 1.348, 5.194], [-4.156, 0.0, 5.194], [-6.233, 1.348, 5.194], [0.0, 0.0, 5.194], [-2.078, 1.348, 5.194], [-4.169, 4.616, 7.233], [-12.396, 4.584, 7.343], [-0.002, 4.592, 7.308], [-2.103, 3.029, 7.199], [-6.25, 2.968, 7.216], [-14.537, 2.962, 7.339], [-10.254, 2.792, 7.34], [-8.323, 4.669, 7.429], [-12.74, 0.666, 8.782], [-2.218, 1.472, 9.358], [-6.801, 5.131, 9.455], [-0.232, 5.823, 9.528], [-4.251, 5.811, 9.517], [-14.849, 1.497, 9.586], [-6.218, 1.685, 9.463], [-10.609, 1.522, 9.69], [-10.51, 4.466, 10.148], [-2.14, 3.758, 10.85], [-7.926, 4.217, 11.498], [-5.177, 3.749, 11.754], [-13.163, 3.788, 11.98], [-13.22, 0.818, 12.19], [-7.993, 1.243, 11.867], [-15.95, 3.554, 12.195], [-16.04, 0.552, 12.141], [-5.045, 0.767, 12.031], [-2.261, 0.67, 12.142], [-10.475, 5.805, 12.594], [-10.709, 3.064, 13.007], [-8.06, 4.148, 14.562], [-2.345, 3.745, 14.66], [-13.389, 3.71, 14.902], [-5.108, 0.984, 14.693], [-16.168, 0.718, 14.875], [-10.628, 0.818, 15.084], [-7.826, 1.265, 15.171], [-16.204, 3.675, 15.437], [-2.349, 0.822, 15.331], [-5.171, 3.941, 15.293], [-13.422, 0.752, 15.604], [-10.726, 3.711, 15.837], [-6.57, 2.527, 16.84], [-3.773, 5.328, 16.897], [-12.118, 2.134, 17.311], [-9.388, 5.081, 17.256], [-1.014, 2.272, 17.028], [-14.867, 5.108, 17.151], [-6.574, 5.446, 17.59], [-3.796, 2.4, 17.632], [-12.147, 5.083, 17.983], [-9.298, 2.182, 17.806], [-1.024, 5.222, 17.722], [-14.891, 2.172, 17.866], [-6.545, 2.462, 19.912], [-3.816, 5.361, 19.937], [-12.084, 2.065, 20.289], [-9.369, 5.297, 20.123], [-1.038, 2.29, 20.034], [-14.87, 5.081, 20.166], [-6.581, 5.424, 20.601], [-3.829, 2.442, 20.649], [-12.1, 5.034, 20.995], [-9.269, 2.383, 20.739], [-1.044, 5.224, 20.713], [-14.893, 2.114, 20.879]]}}, {"contact_face": "(010)", "contact_strains_percent": [2.5, -3.1], "area_angstrom2": 98.1, "formula": "Al23As48In24Si26Y35", "electron_barrier_eV": 0.32, "hole_barrier_eV": 1.04, "interface_energy_J_per_m2": 0.01, "rough_electron_barriers_at_the_semiconductors_upper_and_lower_faces_from_the_field_in_its_middle_eV": [0.01, 0.62], "depth_of_the_deepest_atom_whose_bonding_differs_from_the_bulks_angstrom": 4.0, "k_mesh": [4, 2, 1], "largest_force_eV_per_angstrom": 0.081, "relaxation_settled": true, "thickest_mixed_layer_angstrom": 3.3, "contact_atoms": 61, "contact_atoms_over_3.6_angstrom_from_the_semiconductors": 35, "structure_from_the_learned_potential": {"lattice_angstrom": [[8.311, 0.0, 0.0], [0.0, 11.803, 0.0], [3.545, 4.018, 38.647]], "species": ["Y", "Y", "Y", "Y", "Y", "Y", "Y", "Y", "Si", "Y", "Y", "As", "Y", "Y", "Si", "As", "Al", "As", "As", "Al", "In", "Al", "In", "As", "As", "As", "In", "Y", "As", "In", "As", "As", "Al", "Al", "Al", "Al", "As", "As", "As", "As", "As", "As", "In", "In", "In", "In", "Al", "As", "Al", "As", "Al", "As", "Al", "As", "As", "As", "As", "As", "In", "In", "In", "In", "Al", "As", "Al", "As", "Al", "As", "Al", "As", "As", "As", "As", "As", "In", "In", "In", "In", "Al", "As", "Al", "As", "Al", "As", "Al", "As", "As", "As", "As", "In", "In", "In", "As", "In", "Al", "Al", "Al", "As", "Al", "As", "As", "As", "Y", "In", "As", "As", "As", "In", "Y", "Y", "Y", "As", "In", "In", "Y", "Y", "Y", "Y", "Y", "Y", "Si", "Si", "Si", "Si", "Si", "Si", "Si", "Si", "Si", "Si", "Si", "Si", "Y", "Y", "Y", "Y", "Y", "Y", "Y", "Y", "Y", "Y", "Y", "Y", "Si", "Si", "Si", "Si", "Si", "Si", "Si", "Si", "Si", "Si", "Si", "Si"], "cartesian_positions_angstrom": [[6.778, 0.31, -15.757], [6.781, 4.288, -15.745], [2.627, 0.348, -15.711], [2.624, 8.202, -15.653], [2.632, 4.272, -15.68], [6.793, 8.221, -15.571], [4.832, 2.261, -13.2], [0.414, 2.307, -13.283], [6.77, 0.246, -13.05], [4.798, 6.29, -13.141], [0.492, 6.234, -13.06], [6.752, 4.287, -12.941], [4.679, 10.171, -12.989], [0.527, 10.137, -12.981], [2.558, 0.335, -12.922], [2.614, 8.246, -12.864], [2.642, 4.24, -12.719], [6.823, 8.188, -12.416], [2.629, 2.143, -11.323], [6.526, 0.259, -10.641], [2.603, 6.184, -10.64], [2.398, 11.51, -10.541], [4.812, 8.05, -9.953], [0.193, 10.777, -9.626], [4.548, 10.77, -9.601], [8.15, 4.76, -9.426], [6.216, 2.874, -9.624], [0.029, 7.836, -9.584], [4.152, 4.528, -9.135], [1.913, 3.214, -8.91], [6.233, 7.406, -7.465], [1.995, 7.384, -7.461], [0.03, 11.791, -7.272], [4.313, 11.816, -7.268], [8.268, 5.866, -7.204], [4.115, 5.987, -7.205], [6.322, 1.421, -7.297], [2.131, 1.257, -7.215], [8.311, 10.455, -5.194], [8.311, 4.554, -5.194], [4.156, 10.455, -5.194], [4.156, 4.554, -5.194], [6.233, 8.852, -5.194], [6.233, 2.951, -5.194], [2.078, 8.852, -5.194], [2.078, 2.951, -5.194], [8.311, 0.0, -3.117], [6.233, 7.249, -3.117], [8.311, 5.901, -3.117], [6.233, 1.348, -3.117], [4.156, 0.0, -3.117], [2.078, 7.249, -3.117], [4.156, 5.901, -3.117], [2.078, 1.348, -3.117], [8.311, 10.455, -1.039], [8.311, 4.554, -1.039], [4.156, 10.455, -1.039], [4.156, 4.554, -1.039], [6.233, 8.852, -1.039], [6.233, 2.951, -1.039], [2.078, 8.852, -1.039], [2.078, 2.951, -1.039], [8.311, 0.0, 1.039], [6.233, 7.249, 1.039], [8.311, 5.901, 1.039], [6.233, 1.348, 1.039], [4.156, 0.0, 1.039], [2.078, 7.249, 1.039], [4.156, 5.901, 1.039], [2.078, 1.348, 1.039], [8.311, 10.455, 3.117], [8.311, 4.554, 3.117], [4.156, 10.455, 3.117], [4.156, 4.554, 3.117], [6.233, 8.852, 3.117], [6.233, 2.951, 3.117], [2.078, 8.852, 3.117], [2.078, 2.951, 3.117], [8.311, 0.0, 5.194], [6.233, 7.249, 5.194], [8.311, 5.901, 5.194], [6.233, 1.348, 5.194], [4.156, 0.0, 5.194], [2.078, 7.249, 5.194], [4.156, 5.901, 5.194], [2.078, 1.348, 5.194], [0.001, 10.403, 7.124], [4.155, 10.454, 7.266], [4.168, 4.602, 7.345], [6.218, 8.873, 7.23], [2.088, 8.864, 7.248], [2.165, 2.931, 7.285], [-0.005, 4.458, 7.435], [6.155, 2.905, 7.303], [8.249, 11.588, 9.215], [8.291, 6.164, 9.254], [4.158, 6.144, 9.313], [2.078, 1.259, 9.354], [4.11, 11.562, 9.466], [2.059, 7.425, 9.401], [6.239, 7.463, 9.399], [6.185, 1.289, 9.441], [0.021, 2.851, 10.559], [0.101, 10.126, 11.378], [4.102, 10.139, 11.609], [8.176, 5.597, 11.792], [4.23, 5.816, 11.837], [2.858, 1.526, 12.044], [2.211, 7.993, 12.193], [6.138, 8.14, 12.191], [5.905, 0.514, 12.224], [0.335, 0.769, 12.518], [6.039, 3.94, 12.706], [2.111, 4.355, 12.75], [8.296, 10.348, 14.536], [4.046, 10.309, 14.582], [8.242, 6.3, 14.676], [8.276, 2.369, 14.755], [4.131, 6.289, 14.709], [4.068, 2.391, 14.799], [2.027, 8.269, 15.253], [6.178, 8.313, 15.245], [6.133, 0.434, 15.363], [2.016, 4.388, 15.547], [6.18, 4.369, 15.533], [2.03, 0.442, 15.603], [2.024, 10.238, 16.96], [6.164, 10.253, 16.868], [2.022, 2.356, 17.088], [6.168, 2.361, 17.008], [2.02, 6.391, 16.953], [6.183, 6.382, 16.954], [8.23, 0.388, 17.707], [4.116, 0.39, 17.734], [8.251, 4.368, 17.701], [4.102, 4.374, 17.706], [8.247, 8.325, 17.633], [4.108, 8.318, 17.649], [2.016, 10.263, 19.99], [6.178, 10.26, 19.988], [2.016, 2.383, 20.029], [6.176, 2.381, 20.014], [2.02, 6.332, 19.948], [6.175, 6.339, 19.962], [8.262, 0.419, 20.758], [4.084, 0.418, 20.757], [8.244, 4.366, 20.694], [4.101, 4.364, 20.694], [8.248, 8.296, 20.686], [4.1, 8.301, 20.685], [8.261, 10.29, 22.338], [4.09, 10.276, 22.32], [8.245, 2.361, 22.334], [4.097, 2.366, 22.322], [8.25, 6.327, 22.244], [4.094, 6.331, 22.248]]}, "structure_relaxed_in_r2scan": {"lattice_angstrom": [[8.311, 0.0, 0.0], [0.0, 11.803, 0.0], [3.547, 4.018, 38.649]], "species": ["Y", "Y", "Y", "Y", "Y", "Y", "Y", "Y", "Si", "Y", "Y", "As", "Y", "Y", "Si", "As", "Al", "As", "As", "Al", "In", "Al", "In", "As", "As", "As", "In", "Y", "As", "In", "As", "As", "Al", "Al", "Al", "Al", "As", "As", "As", "As", "As", "As", "In", "In", "In", "In", "Al", "As", "Al", "As", "Al", "As", "Al", "As", "As", "As", "As", "As", "In", "In", "In", "In", "Al", "As", "Al", "As", "Al", "As", "Al", "As", "As", "As", "As", "As", "In", "In", "In", "In", "Al", "As", "Al", "As", "Al", "As", "Al", "As", "As", "As", "As", "In", "In", "In", "As", "In", "Al", "Al", "Al", "As", "Al", "As", "As", "As", "Y", "In", "As", "As", "As", "In", "Y", "Y", "Y", "As", "In", "In", "Y", "Y", "Y", "Y", "Y", "Y", "Si", "Si", "Si", "Si", "Si", "Si", "Si", "Si", "Si", "Si", "Si", "Si", "Y", "Y", "Y", "Y", "Y", "Y", "Y", "Y", "Y", "Y", "Y", "Y", "Si", "Si", "Si", "Si", "Si", "Si", "Si", "Si", "Si", "Si", "Si", "Si"], "cartesian_positions_angstrom": [[6.775, 0.338, -15.776], [6.779, 4.268, -15.756], [2.623, 0.375, -15.734], [2.624, 8.215, -15.66], [2.633, 4.237, -15.708], [6.789, 8.235, -15.595], [4.828, 2.277, -13.206], [0.448, 2.312, -13.305], [6.777, 0.255, -13.054], [4.805, 6.299, -13.16], [0.512, 6.256, -13.101], [6.771, 4.302, -12.954], [4.69, 10.178, -13.056], [0.537, 10.146, -13.056], [2.566, 0.342, -12.945], [2.644, 8.269, -12.857], [2.655, 4.256, -12.743], [6.826, 8.196, -12.445], [2.621, 2.157, -11.339], [6.506, 0.25, -10.648], [2.539, 6.139, -10.646], [2.384, 11.49, -10.575], [4.713, 8.068, -9.986], [0.173, 10.788, -9.622], [4.523, 10.783, -9.588], [8.117, 4.742, -9.369], [6.21, 2.849, -9.647], [0.04, 7.855, -9.617], [4.144, 4.511, -9.135], [1.896, 3.215, -8.927], [6.23, 7.409, -7.437], [1.992, 7.385, -7.428], [0.025, 11.797, -7.282], [4.303, 11.827, -7.277], [8.248, 5.881, -7.194], [4.12, 5.984, -7.218], [6.315, 1.425, -7.29], [2.122, 1.273, -7.212], [8.311, 10.455, -5.194], [8.311, 4.554, -5.194], [4.156, 10.455, -5.194], [4.156, 4.554, -5.194], [6.233, 8.852, -5.194], [6.233, 2.951, -5.194], [2.078, 8.852, -5.194], [2.078, 2.951, -5.194], [8.311, 0.0, -3.117], [6.233, 7.249, -3.117], [8.311, 5.901, -3.117], [6.233, 1.348, -3.117], [4.156, 0.0, -3.117], [2.078, 7.249, -3.117], [4.156, 5.901, -3.117], [2.078, 1.348, -3.117], [8.311, 10.455, -1.039], [8.311, 4.554, -1.039], [4.156, 10.455, -1.039], [4.156, 4.554, -1.039], [6.233, 8.852, -1.039], [6.233, 2.951, -1.039], [2.078, 8.852, -1.039], [2.078, 2.951, -1.039], [8.311, 0.0, 1.039], [6.233, 7.249, 1.039], [8.311, 5.901, 1.039], [6.233, 1.348, 1.039], [4.156, 0.0, 1.039], [2.078, 7.249, 1.039], [4.156, 5.901, 1.039], [2.078, 1.348, 1.039], [8.311, 10.455, 3.117], [8.311, 4.554, 3.117], [4.156, 10.455, 3.117], [4.156, 4.554, 3.117], [6.233, 8.852, 3.117], [6.233, 2.951, 3.117], [2.078, 8.852, 3.117], [2.078, 2.951, 3.117], [8.311, 0.0, 5.194], [6.233, 7.249, 5.194], [8.311, 5.901, 5.194], [6.233, 1.348, 5.194], [4.156, 0.0, 5.194], [2.078, 7.249, 5.194], [4.156, 5.901, 5.194], [2.078, 1.348, 5.194], [-0.001, 10.412, 7.138], [4.156, 10.462, 7.264], [4.161, 4.592, 7.34], [6.221, 8.874, 7.242], [2.09, 8.871, 7.247], [2.145, 2.931, 7.296], [-0.006, 4.485, 7.41], [6.166, 2.914, 7.306], [8.253, 11.574, 9.264], [8.288, 6.169, 9.268], [4.158, 6.138, 9.317], [2.069, 1.257, 9.358], [4.106, 11.573, 9.466], [2.058, 7.407, 9.371], [6.232, 7.446, 9.386], [6.2, 1.289, 9.423], [0.029, 2.846, 10.62], [0.03, 10.092, 11.432], [4.074, 10.138, 11.563], [8.199, 5.586, 11.798], [4.244, 5.804, 11.82], [2.881, 1.52, 12.064], [2.223, 8.028, 12.155], [6.087, 8.184, 12.181], [5.928, 0.478, 12.2], [0.376, 0.713, 12.509], [6.042, 3.94, 12.682], [2.142, 4.347, 12.746], [8.276, 10.358, 14.553], [4.057, 10.307, 14.586], [8.263, 6.286, 14.663], [8.267, 2.371, 14.733], [4.108, 6.3, 14.706], [4.085, 2.395, 14.802], [2.022, 8.322, 15.237], [6.168, 8.289, 15.252], [6.144, 0.433, 15.393], [2.016, 4.351, 15.541], [6.177, 4.378, 15.511], [2.042, 0.451, 15.523], [2.023, 10.279, 16.968], [6.169, 10.267, 16.928], [2.027, 2.369, 17.075], [6.17, 2.388, 17.01], [2.016, 6.354, 16.966], [6.19, 6.368, 16.973], [8.243, 0.413, 17.687], [4.109, 0.412, 17.718], [8.248, 4.36, 17.694], [4.105, 4.384, 17.698], [8.256, 8.329, 17.606], [4.095, 8.325, 17.614], [2.017, 10.271, 19.991], [6.176, 10.272, 19.982], [2.018, 2.376, 20.029], [6.174, 2.379, 20.017], [2.017, 6.344, 19.946], [6.18, 6.344, 19.957], [8.268, 0.425, 20.746], [4.079, 0.426, 20.752], [8.25, 4.354, 20.664], [4.101, 4.356, 20.665], [8.25, 8.306, 20.643], [4.103, 8.311, 20.653], [8.254, 10.274, 22.309], [4.097, 10.275, 22.312], [8.244, 2.389, 22.329], [4.098, 2.386, 22.327], [8.251, 6.327, 22.231], [4.098, 6.328, 22.228]]}}, {"contact_face": "(130)", "contact_strains_percent": [2.5, -0.1], "area_angstrom2": 98.1, "formula": "Al24As52In26Si23Y32", "electron_barrier_eV": 0.2, "hole_barrier_eV": 1.16, "interface_energy_J_per_m2": 0.2, "rough_electron_barriers_at_the_semiconductors_upper_and_lower_faces_from_the_field_in_its_middle_eV": [0.07, 0.33], "k_mesh": [4, 2, 1], "largest_force_eV_per_angstrom": 0.088, "relaxation_settled": true, "thickest_mixed_layer_angstrom": 3.1, "contact_atoms": 55, "contact_atoms_over_3.6_angstrom_from_the_semiconductors": 33, "structure_from_the_learned_potential": {"lattice_angstrom": [[8.311, 0.0, 0.0], [0.0, 11.803, 0.0], [2.504, 3.538, 39.267]], "species": ["Y", "Y", "Y", "Y", "Y", "Y", "Si", "Si", "Si", "Si", "Si", "Si", "Y", "Y", "Y", "Y", "Y", "Y", "As", "Y", "As", "As", "In", "In", "In", "In", "As", "As", "As", "Al", "Al", "As", "Al", "As", "Al", "As", "As", "As", "As", "As", "In", "In", "In", "In", "Al", "Al", "Al", "Al", "As", "As", "As", "As", "As", "As", "As", "As", "In", "In", "In", "In", "Al", "As", "Al", "As", "Al", "As", "Al", "As", "As", "As", "As", "As", "In", "In", "In", "In", "Al", "As", "Al", "As", "Al", "As", "Al", "As", "As", "As", "As", "As", "In", "In", "In", "In", "Al", "As", "Al", "As", "Al", "As", "Al", "As", "As", "As", "As", "As", "In", "In", "In", "In", "Al", "Al", "Al", "Al", "As", "As", "As", "As", "Y", "As", "As", "In", "In", "Y", "Y", "Y", "Y", "Y", "Y", "Si", "Si", "As", "Si", "Si", "Si", "Y", "Y", "Y", "Y", "Y", "Y", "Si", "Si", "Si", "Si", "Si", "Si", "Y", "Y", "Y", "Y", "Y", "Y", "Si", "Si", "Si", "Si", "Si", "Si"], "cartesian_positions_angstrom": [[0.959, 6.137, -18.935], [0.916, 10.093, -18.882], [0.922, 2.214, -18.866], [6.073, 8.169, -18.546], [6.096, 4.066, -18.488], [6.059, 0.307, -18.464], [3.01, 0.234, -18.048], [2.999, 8.065, -18.022], [3.039, 4.198, -17.991], [7.272, 6.131, -16.976], [7.214, 10.216, -16.794], [7.092, 2.123, -16.369], [4.194, 9.953, -16.181], [4.305, 6.153, -16.068], [4.092, 2.215, -16.063], [0.85, 4.177, -15.879], [1.12, 0.207, -15.767], [0.639, 8.251, -15.778], [6.959, 6.45, -14.699], [6.455, 11.823, -14.315], [3.637, 11.765, -14.092], [3.879, 4.491, -13.705], [6.224, 3.158, -13.751], [2.865, 8.653, -13.621], [1.998, 2.46, -13.588], [6.126, 8.788, -13.565], [0.303, 10.222, -13.407], [8.254, 4.755, -13.319], [6.34, 1.316, -11.633], [4.087, 11.967, -11.561], [4.123, 5.751, -11.472], [2.175, 7.278, -11.45], [0.098, 11.616, -11.362], [6.149, 7.222, -11.405], [8.313, 6.059, -11.27], [1.991, 1.387, -11.239], [4.159, 10.528, -9.483], [4.198, 4.494, -9.362], [0.0, 4.596, -9.301], [8.285, 10.366, -9.28], [6.287, 2.908, -9.424], [6.152, 8.843, -9.347], [2.131, 8.87, -9.349], [2.066, 3.01, -9.217], [4.163, 11.789, -7.308], [4.171, 5.882, -7.273], [8.304, 11.787, -7.258], [8.3, 5.937, -7.23], [6.241, 1.345, -7.313], [2.1, 7.243, -7.288], [6.213, 7.258, -7.266], [2.076, 1.317, -7.241], [8.311, 10.455, -5.194], [8.311, 4.554, -5.194], [4.156, 10.455, -5.194], [4.156, 4.554, -5.194], [6.233, 8.852, -5.194], [6.233, 2.951, -5.194], [2.078, 8.852, -5.194], [2.078, 2.951, -5.194], [8.311, 0.0, -3.117], [6.233, 7.249, -3.117], [8.311, 5.901, -3.117], [6.233, 1.348, -3.117], [4.156, 0.0, -3.117], [2.078, 7.249, -3.117], [4.156, 5.901, -3.117], [2.078, 1.348, -3.117], [8.311, 10.455, -1.039], [8.311, 4.554, -1.039], [4.156, 10.455, -1.039], [4.156, 4.554, -1.039], [6.233, 8.852, -1.039], [6.233, 2.951, -1.039], [2.078, 8.852, -1.039], [2.078, 2.951, -1.039], [8.311, 0.0, 1.039], [6.233, 7.249, 1.039], [8.311, 5.901, 1.039], [6.233, 1.348, 1.039], [4.156, 0.0, 1.039], [2.078, 7.249, 1.039], [4.156, 5.901, 1.039], [2.078, 1.348, 1.039], [8.311, 10.455, 3.117], [8.311, 4.554, 3.117], [4.156, 10.455, 3.117], [4.156, 4.554, 3.117], [6.233, 8.852, 3.117], [6.233, 2.951, 3.117], [2.078, 8.852, 3.117], [2.078, 2.951, 3.117], [8.311, 0.0, 5.194], [6.233, 7.249, 5.194], [8.311, 5.901, 5.194], [6.233, 1.348, 5.194], [4.156, 0.0, 5.194], [2.078, 7.249, 5.194], [4.156, 5.901, 5.194], [2.078, 1.348, 5.194], [4.23, 10.372, 7.17], [0.038, 10.47, 7.186], [0.009, 4.56, 7.256], [4.102, 4.523, 7.41], [6.33, 8.835, 7.254], [2.096, 8.836, 7.316], [6.278, 2.896, 7.363], [1.992, 2.809, 7.366], [8.256, 11.765, 9.234], [4.323, 11.484, 9.322], [4.041, 6.216, 9.311], [0.126, 5.861, 9.373], [6.296, 7.324, 9.422], [2.23, 0.976, 9.554], [1.992, 7.572, 9.676], [6.228, 1.395, 9.717], [3.981, 3.204, 10.066], [0.883, 3.862, 10.629], [8.06, 10.145, 10.985], [5.204, 9.377, 10.939], [5.137, 5.618, 11.702], [2.256, 9.679, 12.036], [2.104, 5.799, 12.177], [1.902, 1.778, 12.364], [7.298, 7.772, 12.573], [7.212, 3.692, 12.614], [6.767, 11.817, 12.699], [4.119, 7.722, 13.074], [3.973, 3.627, 13.118], [3.86, 11.68, 13.331], [8.334, 5.749, 14.473], [8.224, 1.788, 14.531], [8.228, 9.715, 14.557], [5.203, 5.724, 14.888], [5.175, 9.663, 14.941], [5.125, 1.831, 15.04], [2.058, 7.737, 15.288], [2.034, 3.789, 15.38], [1.98, 11.626, 15.431], [7.287, 7.697, 15.725], [7.206, 11.653, 15.796], [7.269, 3.801, 15.748], [3.247, 9.665, 17.24], [3.208, 1.818, 17.291], [3.248, 5.755, 17.236], [0.128, 9.654, 17.656], [0.11, 1.835, 17.658], [0.141, 5.756, 17.646], [5.339, 7.697, 18.075], [5.32, 11.642, 18.115], [5.317, 3.795, 18.086], [2.238, 7.696, 18.451], [2.218, 11.651, 18.464], [2.22, 3.81, 18.486], [6.528, 9.648, 19.985], [6.49, 1.832, 19.976], [6.478, 5.744, 19.995]]}, "structure_relaxed_in_r2scan": {"lattice_angstrom": [[8.311, 0.0, 0.0], [0.0, 11.803, 0.0], [2.532, 3.539, 39.257]], "species": ["Y", "Y", "Y", "Y", "Y", "Y", "Si", "Si", "Si", "Si", "Si", "Si", "Y", "Y", "Y", "Y", "Y", "Y", "As", "Y", "As", "As", "In", "In", "In", "In", "As", "As", "As", "Al", "Al", "As", "Al", "As", "Al", "As", "As", "As", "As", "As", "In", "In", "In", "In", "Al", "Al", "Al", "Al", "As", "As", "As", "As", "As", "As", "As", "As", "In", "In", "In", "In", "Al", "As", "Al", "As", "Al", "As", "Al", "As", "As", "As", "As", "As", "In", "In", "In", "In", "Al", "As", "Al", "As", "Al", "As", "Al", "As", "As", "As", "As", "As", "In", "In", "In", "In", "Al", "As", "Al", "As", "Al", "As", "Al", "As", "As", "As", "As", "As", "In", "In", "In", "In", "Al", "Al", "Al", "Al", "As", "As", "As", "As", "Y", "As", "As", "In", "In", "Y", "Y", "Y", "Y", "Y", "Y", "Si", "Si", "As", "Si", "Si", "Si", "Y", "Y", "Y", "Y", "Y", "Y", "Si", "Si", "Si", "Si", "Si", "Si", "Y", "Y", "Y", "Y", "Y", "Y", "Si", "Si", "Si", "Si", "Si", "Si"], "cartesian_positions_angstrom": [[0.974, 6.143, -18.955], [0.904, 10.091, -18.898], [0.909, 2.196, -18.877], [6.083, 8.163, -18.561], [6.095, 4.061, -18.497], [6.054, 0.292, -18.485], [3.019, 0.223, -18.032], [3.004, 8.085, -18.009], [3.037, 4.183, -17.983], [7.268, 6.142, -17.019], [7.219, 10.231, -16.788], [7.116, 2.11, -16.393], [4.257, 9.964, -16.211], [4.344, 6.146, -16.108], [4.105, 2.209, -16.073], [0.8, 4.21, -15.88], [1.114, 0.193, -15.76], [0.605, 8.227, -15.818], [6.988, 6.409, -14.71], [6.475, 11.84, -14.348], [3.647, 11.67, -14.02], [3.826, 4.535, -13.697], [6.136, 3.118, -13.768], [2.855, 8.749, -13.654], [1.964, 2.48, -13.592], [6.133, 8.781, -13.618], [0.309, 10.246, -13.36], [8.23, 4.607, -13.257], [6.338, 1.303, -11.575], [4.095, 11.98, -11.544], [4.129, 5.771, -11.492], [2.176, 7.288, -11.481], [0.087, 11.639, -11.352], [6.165, 7.236, -11.419], [8.321, 6.051, -11.305], [1.994, 1.399, -11.239], [4.154, 10.523, -9.463], [4.199, 4.509, -9.36], [-0.005, 4.609, -9.298], [8.297, 10.366, -9.267], [6.288, 2.918, -9.435], [6.162, 8.846, -9.368], [2.13, 8.856, -9.378], [2.061, 3.028, -9.241], [4.164, 11.799, -7.315], [4.175, 5.887, -7.286], [8.308, 11.792, -7.267], [8.303, 5.939, -7.241], [6.244, 1.356, -7.305], [2.102, 7.251, -7.283], [6.219, 7.268, -7.265], [2.077, 1.334, -7.244], [8.311, 10.455, -5.194], [8.311, 4.554, -5.194], [4.156, 10.455, -5.194], [4.156, 4.554, -5.194], [6.233, 8.852, -5.194], [6.233, 2.951, -5.194], [2.078, 8.852, -5.194], [2.078, 2.951, -5.194], [8.311, 0.0, -3.117], [6.233, 7.249, -3.117], [8.311, 5.901, -3.117], [6.233, 1.348, -3.117], [4.156, 0.0, -3.117], [2.078, 7.249, -3.117], [4.156, 5.901, -3.117], [2.078, 1.348, -3.117], [8.311, 10.455, -1.039], [8.311, 4.554, -1.039], [4.156, 10.455, -1.039], [4.156, 4.554, -1.039], [6.233, 8.852, -1.039], [6.233, 2.951, -1.039], [2.078, 8.852, -1.039], [2.078, 2.951, -1.039], [8.311, 0.0, 1.039], [6.233, 7.249, 1.039], [8.311, 5.901, 1.039], [6.233, 1.348, 1.039], [4.156, 0.0, 1.039], [2.078, 7.249, 1.039], [4.156, 5.901, 1.039], [2.078, 1.348, 1.039], [8.311, 10.455, 3.117], [8.311, 4.554, 3.117], [4.156, 10.455, 3.117], [4.156, 4.554, 3.117], [6.233, 8.852, 3.117], [6.233, 2.951, 3.117], [2.078, 8.852, 3.117], [2.078, 2.951, 3.117], [8.311, 0.0, 5.194], [6.233, 7.249, 5.194], [8.311, 5.901, 5.194], [6.233, 1.348, 5.194], [4.156, 0.0, 5.194], [2.078, 7.249, 5.194], [4.156, 5.901, 5.194], [2.078, 1.348, 5.194], [4.224, 10.354, 7.15], [0.033, 10.476, 7.182], [-0.008, 4.559, 7.227], [4.096, 4.523, 7.382], [6.331, 8.819, 7.3], [2.084, 8.838, 7.332], [6.266, 2.898, 7.372], [1.982, 2.826, 7.391], [8.269, 11.749, 9.265], [4.328, 11.482, 9.303], [4.035, 6.211, 9.269], [0.109, 5.858, 9.346], [6.284, 7.309, 9.459], [2.237, 1.005, 9.508], [1.984, 7.557, 9.653], [6.233, 1.386, 9.666], [3.994, 3.201, 10.121], [0.847, 3.86, 10.591], [7.972, 10.046, 10.889], [5.107, 9.473, 11.058], [5.119, 5.619, 11.685], [2.129, 9.66, 12.134], [2.063, 5.756, 12.23], [1.916, 1.79, 12.388], [7.24, 7.762, 12.574], [7.202, 3.726, 12.651], [6.875, 11.761, 12.717], [4.058, 7.703, 13.099], [3.964, 3.653, 13.121], [3.91, 11.668, 13.245], [8.308, 5.75, 14.495], [8.234, 1.81, 14.537], [8.276, 9.718, 14.503], [5.195, 5.746, 14.922], [5.187, 9.658, 14.905], [5.146, 1.817, 14.987], [2.062, 7.731, 15.313], [2.03, 3.795, 15.394], [2.01, 11.628, 15.408], [7.292, 7.708, 15.728], [7.23, 11.642, 15.784], [7.249, 3.797, 15.773], [3.266, 9.668, 17.222], [3.23, 1.822, 17.257], [3.249, 5.752, 17.248], [0.154, 9.662, 17.642], [0.134, 1.82, 17.649], [0.148, 5.757, 17.642], [5.361, 7.702, 18.075], [5.334, 11.648, 18.091], [5.321, 3.789, 18.086], [2.259, 7.7, 18.462], [2.232, 11.653, 18.457], [2.231, 3.788, 18.477], [6.543, 9.662, 19.978], [6.513, 1.823, 19.957], [6.503, 5.739, 19.992]]}}, {"contact_face": "(111)", "contact_strains_percent": [5.0, -1.1], "area_angstrom2": 98.1, "formula": "Al24As54In27Si22Y28", "electron_barrier_eV": 0.45, "hole_barrier_eV": 0.91, "interface_energy_J_per_m2": 0.26, "rough_electron_barriers_at_the_semiconductors_upper_and_lower_faces_from_the_field_in_its_middle_eV": [0.68, 0.22], "k_mesh": [4, 2, 1], "largest_force_eV_per_angstrom": 0.049, "relaxation_settled": true, "thickest_mixed_layer_angstrom": 1.9, "contact_atoms": 50, "contact_atoms_over_3.6_angstrom_from_the_semiconductors": 25, "structure_from_the_learned_potential": {"lattice_angstrom": [[0.0, 5.901, 0.0], [-16.622, 0.0, 0.0], [5.633, 0.717, 39.259]], "species": ["Si", "Si", "Si", "Y", "Y", "Y", "Si", "Y", "Y", "Y", "Si", "Si", "In", "As", "As", "Y", "Y", "In", "Y", "Y", "As", "As", "In", "As", "Al", "As", "As", "As", "Al", "Al", "Al", "As", "As", "In", "In", "As", "In", "As", "In", "Al", "Al", "Al", "Al", "As", "As", "As", "As", "As", "As", "As", "As", "In", "In", "In", "In", "Al", "As", "Al", "As", "Al", "As", "Al", "As", "As", "As", "As", "As", "In", "In", "In", "In", "Al", "As", "Al", "As", "Al", "As", "Al", "As", "As", "As", "As", "As", "In", "In", "In", "In", "Al", "As", "Al", "As", "Al", "As", "Al", "As", "As", "As", "As", "As", "In", "In", "In", "In", "Al", "Al", "Al", "As", "Al", "As", "As", "As", "In", "As", "As", "In", "As", "In", "As", "Y", "As", "Y", "Si", "As", "Y", "In", "Y", "Y", "Y", "Si", "Si", "Si", "Y", "Si", "Si", "Si", "Y", "Y", "Y", "Y", "Y", "Si", "Si", "Si", "Si", "Si", "Si", "Y", "Y", "Y", "Y", "Y", "Y", "Si", "Si", "Si"], "cartesian_positions_angstrom": [[-9.508, 5.876, -17.44], [-14.93, 3.94, -17.285], [-3.974, 2.002, -17.182], [-15.663, 1.054, -17.189], [-10.174, 2.918, -17.28], [-4.595, 4.942, -17.085], [-7.499, 4.774, -16.75], [-12.384, 5.624, -16.634], [-7.013, 1.827, -16.575], [-1.325, 3.798, -16.403], [-13.0, 2.593, -16.537], [-2.028, 0.873, -16.135], [-14.8, 5.3, -14.696], [-6.322, 5.382, -14.757], [-9.216, 2.471, -14.648], [-9.374, 5.501, -14.425], [-4.193, 1.743, -14.086], [-3.147, 4.686, -13.991], [-0.293, 1.604, -13.754], [-12.062, 2.284, -13.766], [-12.219, 5.12, -13.687], [-0.307, 4.44, -13.36], [-7.45, 3.544, -12.884], [-14.588, 1.404, -11.724], [-3.992, 5.831, -11.515], [-2.088, 1.486, -11.566], [-6.216, 1.458, -11.605], [-10.389, 1.315, -11.537], [-8.259, 5.802, -11.333], [-12.508, 5.909, -11.324], [-0.04, 5.804, -11.263], [-4.168, 4.596, -9.39], [-12.489, 4.452, -9.366], [-14.566, 2.841, -9.483], [-2.088, 2.983, -9.401], [-16.594, 4.511, -9.237], [-10.339, 2.913, -9.404], [-8.274, 4.544, -9.237], [-6.194, 2.933, -9.361], [-12.475, 5.865, -7.287], [-4.146, 5.914, -7.26], [-16.617, 5.937, -7.222], [-8.321, 5.931, -7.213], [-2.084, 1.372, -7.315], [-14.533, 1.347, -7.312], [-10.407, 1.343, -7.296], [-6.221, 1.345, -7.282], [-12.467, 4.554, -5.194], [-8.311, 4.554, -5.194], [-4.156, 4.554, -5.194], [0.0, 4.554, -5.194], [-14.545, 2.951, -5.194], [-10.389, 2.951, -5.194], [-6.233, 2.951, -5.194], [-2.078, 2.951, -5.194], [-12.467, 0.0, -3.117], [-14.545, 1.348, -3.117], [-8.311, 0.0, -3.117], [-10.389, 1.348, -3.117], [-4.156, 0.0, -3.117], [-6.233, 1.348, -3.117], [0.0, 0.0, -3.117], [-2.078, 1.348, -3.117], [-12.467, 4.554, -1.039], [-8.311, 4.554, -1.039], [-4.156, 4.554, -1.039], [0.0, 4.554, -1.039], [-14.545, 2.951, -1.039], [-10.389, 2.951, -1.039], [-6.233, 2.951, -1.039], [-2.078, 2.951, -1.039], [-12.467, 0.0, 1.039], [-14.545, 1.348, 1.039], [-8.311, 0.0, 1.039], [-10.389, 1.348, 1.039], [-4.156, 0.0, 1.039], [-6.233, 1.348, 1.039], [0.0, 0.0, 1.039], [-2.078, 1.348, 1.039], [-12.467, 4.554, 3.117], [-8.311, 4.554, 3.117], [-4.156, 4.554, 3.117], [0.0, 4.554, 3.117], [-14.545, 2.951, 3.117], [-10.389, 2.951, 3.117], [-6.233, 2.951, 3.117], [-2.078, 2.951, 3.117], [-12.467, 0.0, 5.194], [-14.545, 1.348, 5.194], [-8.311, 0.0, 5.194], [-10.389, 1.348, 5.194], [-4.156, 0.0, 5.194], [-6.233, 1.348, 5.194], [0.0, 0.0, 5.194], [-2.078, 1.348, 5.194], [-4.129, 4.48, 7.224], [-8.32, 4.521, 7.238], [-12.479, 4.583, 7.256], [-0.022, 4.58, 7.336], [-14.564, 2.995, 7.255], [-6.233, 2.935, 7.265], [-10.434, 2.949, 7.278], [-2.031, 2.885, 7.341], [-8.34, 5.904, 9.258], [-4.018, 5.768, 9.28], [-12.555, 5.922, 9.326], [-6.164, 1.254, 9.313], [0.002, 5.963, 9.425], [-10.425, 1.336, 9.365], [-14.586, 1.435, 9.345], [-2.07, 1.394, 9.524], [-6.389, 3.078, 11.163], [-12.665, 4.501, 11.316], [-8.39, 4.727, 11.389], [-10.435, 2.97, 11.408], [-4.15, 4.516, 11.474], [-14.754, 2.76, 11.681], [-16.074, 5.167, 11.752], [-3.384, 1.428, 12.027], [-1.124, 5.804, 13.453], [-6.75, 5.489, 13.638], [-6.219, 2.495, 13.749], [-11.68, 0.748, 13.88], [-12.296, 3.618, 13.889], [-0.97, 2.62, 13.956], [-14.725, 0.492, 14.133], [-3.543, 4.356, 14.325], [-9.126, 2.385, 14.43], [-15.1, 3.358, 14.77], [-9.809, 5.271, 14.702], [-4.371, 1.349, 14.701], [-0.426, 4.938, 16.422], [-5.426, 5.85, 16.363], [-10.892, 3.974, 16.516], [-16.268, 2.014, 16.487], [-6.068, 2.933, 16.567], [-11.581, 0.982, 16.727], [-13.783, 3.746, 17.326], [-2.677, 1.82, 17.07], [-8.307, 5.701, 17.19], [-8.979, 2.72, 17.364], [-14.448, 0.735, 17.471], [-3.398, 4.73, 17.244], [-10.126, 1.38, 19.212], [-15.644, 5.327, 19.18], [-4.543, 3.348, 19.037], [-5.251, 0.367, 19.253], [-10.807, 4.298, 19.445], [-16.315, 2.341, 19.396], [-13.054, 1.176, 20.102], [-1.955, 5.118, 19.775], [-7.505, 3.122, 19.887], [-8.201, 6.038, 20.106], [-13.737, 4.095, 20.267], [-2.649, 2.147, 20.028]]}, "structure_relaxed_in_r2scan": {"lattice_angstrom": [[0.0, 5.901, 0.0], [-16.622, 0.0, 0.0], [5.637, 0.744, 39.241]], "species": ["Si", "Si", "Si", "Y", "Y", "Y", "Si", "Y", "Y", "Y", "Si", "Si", "In", "As", "As", "Y", "Y", "In", "Y", "Y", "As", "As", "In", "As", "Al", "As", "As", "As", "Al", "Al", "Al", "As", "As", "In", "In", "As", "In", "As", "In", "Al", "Al", "Al", "Al", "As", "As", "As", "As", "As", "As", "As", "As", "In", "In", "In", "In", "Al", "As", "Al", "As", "Al", "As", "Al", "As", "As", "As", "As", "As", "In", "In", "In", "In", "Al", "As", "Al", "As", "Al", "As", "Al", "As", "As", "As", "As", "As", "In", "In", "In", "In", "Al", "As", "Al", "As", "Al", "As", "Al", "As", "As", "As", "As", "As", "In", "In", "In", "In", "Al", "Al", "Al", "As", "Al", "As", "As", "As", "In", "As", "As", "In", "As", "In", "As", "Y", "As", "Y", "Si", "As", "Y", "In", "Y", "Y", "Y", "Si", "Si", "Si", "Y", "Si", "Si", "Si", "Y", "Y", "Y", "Y", "Y", "Si", "Si", "Si", "Si", "Si", "Si", "Y", "Y", "Y", "Y", "Y", "Y", "Si", "Si", "Si"], "cartesian_positions_angstrom": [[-9.537, 5.846, -17.414], [-14.95, 3.915, -17.253], [-3.981, 1.972, -17.141], [-15.643, 1.029, -17.167], [-10.17, 2.881, -17.267], [-4.598, 4.9, -17.049], [-7.511, 4.698, -16.744], [-12.383, 5.596, -16.639], [-7.056, 1.77, -16.593], [-1.312, 3.757, -16.379], [-12.965, 2.581, -16.527], [-2.015, 0.852, -16.098], [-14.815, 5.21, -14.714], [-6.324, 5.292, -14.747], [-9.233, 2.452, -14.616], [-9.377, 5.488, -14.503], [-4.184, 1.824, -14.126], [-3.134, 4.759, -13.978], [-0.186, 1.613, -13.752], [-12.09, 2.304, -13.748], [-12.213, 5.139, -13.671], [-0.318, 4.451, -13.325], [-7.575, 3.559, -12.8], [-14.568, 1.416, -11.677], [-3.948, 5.862, -11.508], [-2.063, 1.52, -11.575], [-6.225, 1.453, -11.674], [-10.401, 1.335, -11.492], [-8.293, 5.853, -11.303], [-12.499, 5.919, -11.318], [-0.046, 5.835, -11.255], [-4.172, 4.598, -9.397], [-12.495, 4.473, -9.345], [-14.57, 2.868, -9.468], [-2.082, 2.996, -9.41], [-16.596, 4.533, -9.234], [-10.352, 2.933, -9.392], [-8.27, 4.539, -9.235], [-6.191, 2.91, -9.416], [-12.474, 5.879, -7.282], [-4.149, 5.914, -7.272], [-16.617, 5.942, -7.224], [-8.31, 5.926, -7.222], [-2.083, 1.381, -7.317], [-14.536, 1.358, -7.305], [-10.398, 1.349, -7.288], [-6.221, 1.36, -7.295], [-12.467, 4.554, -5.194], [-8.311, 4.554, -5.194], [-4.156, 4.554, -5.194], [0.0, 4.554, -5.194], [-14.545, 2.951, -5.194], [-10.389, 2.951, -5.194], [-6.233, 2.951, -5.194], [-2.078, 2.951, -5.194], [-12.467, 0.0, -3.117], [-14.545, 1.348, -3.117], [-8.311, 0.0, -3.117], [-10.389, 1.348, -3.117], [-4.156, 0.0, -3.117], [-6.233, 1.348, -3.117], [0.0, 0.0, -3.117], [-2.078, 1.348, -3.117], [-12.467, 4.554, -1.039], [-8.311, 4.554, -1.039], [-4.156, 4.554, -1.039], [0.0, 4.554, -1.039], [-14.545, 2.951, -1.039], [-10.389, 2.951, -1.039], [-6.233, 2.951, -1.039], [-2.078, 2.951, -1.039], [-12.467, 0.0, 1.039], [-14.545, 1.348, 1.039], [-8.311, 0.0, 1.039], [-10.389, 1.348, 1.039], [-4.156, 0.0, 1.039], [-6.233, 1.348, 1.039], [0.0, 0.0, 1.039], [-2.078, 1.348, 1.039], [-12.467, 4.554, 3.117], [-8.311, 4.554, 3.117], [-4.156, 4.554, 3.117], [0.0, 4.554, 3.117], [-14.545, 2.951, 3.117], [-10.389, 2.951, 3.117], [-6.233, 2.951, 3.117], [-2.078, 2.951, 3.117], [-12.467, 0.0, 5.194], [-14.545, 1.348, 5.194], [-8.311, 0.0, 5.194], [-10.389, 1.348, 5.194], [-4.156, 0.0, 5.194], [-6.233, 1.348, 5.194], [0.0, 0.0, 5.194], [-2.078, 1.348, 5.194], [-4.125, 4.482, 7.21], [-8.311, 4.519, 7.235], [-12.474, 4.538, 7.223], [-0.017, 4.571, 7.326], [-14.569, 2.968, 7.283], [-6.225, 2.929, 7.278], [-10.41, 2.933, 7.301], [-2.033, 2.893, 7.333], [-8.314, 5.893, 9.274], [-4.011, 5.792, 9.259], [-12.52, 5.868, 9.291], [-6.15, 1.258, 9.316], [-0.035, 5.903, 9.463], [-10.407, 1.307, 9.367], [-14.588, 1.342, 9.324], [-2.059, 1.404, 9.499], [-6.344, 3.09, 11.177], [-12.65, 4.451, 11.257], [-8.382, 4.69, 11.381], [-10.431, 2.954, 11.421], [-4.101, 4.545, 11.43], [-14.52, 2.56, 11.68], [-16.141, 5.062, 11.806], [-3.347, 1.498, 12.032], [-1.094, 5.981, 13.51], [-6.82, 5.514, 13.693], [-6.256, 2.522, 13.751], [-11.749, 0.764, 13.925], [-12.312, 3.679, 13.89], [-0.805, 2.979, 13.488], [-14.839, 0.567, 14.245], [-3.565, 4.434, 14.279], [-9.164, 2.431, 14.441], [-15.152, 3.414, 14.849], [-9.8, 5.305, 14.694], [-4.411, 1.368, 14.7], [-0.45, 4.999, 16.446], [-5.464, 5.853, 16.355], [-10.911, 3.991, 16.521], [-16.312, 2.017, 16.496], [-6.105, 2.95, 16.552], [-11.619, 0.997, 16.742], [-13.802, 3.749, 17.38], [-2.685, 1.835, 17.053], [-8.329, 5.702, 17.208], [-9.004, 2.732, 17.378], [-14.478, 0.762, 17.492], [-3.393, 4.765, 17.195], [-10.139, 1.391, 19.21], [-15.654, 5.335, 19.202], [-4.544, 3.374, 19.012], [-5.259, 0.398, 19.23], [-10.815, 4.324, 19.468], [-16.336, 2.349, 19.413], [-13.048, 1.197, 20.125], [-1.966, 5.138, 19.756], [-7.495, 3.166, 19.872], [-8.195, 6.072, 20.103], [-13.71, 4.12, 20.284], [-2.652, 2.176, 19.982]]}}], "notes_on_the_results": {"notes": ["in cell 1 the two interfaces together are rich in the semiconductor's anions, as the search could choose among a face's endings and add atoms; a real contact with fewer to draw on could have another barrier", "at electron barriers under 0.08 eV the Fermi level is inside r²SCAN's own conduction band, whose electrons may hold the barrier up", "in all of its cells the two crystals have mixed, so the interface isn't abrupt: the barrier there is that of the mixed layer found, and not of the contact's own crystal and face, and the interface energy includes the heat of that reaction, as far as this thin cell and short search let it go", "the search could add or remove atoms at the chemical potentials given, as if from a reservoir, and the interface energy includes what that gained; had the two crystals been their only source, with pure elements left over or the alloy's proportions shifted, the same cells would give 0.79 J/m², or less if those elements reacted in turn"]}, "run_times": ["structure search with the learned potential PET-MAD, 6 runs (148 to 157 atoms): 582 to 1,003 s each on 16 vCPUs (AMD EPYC, Intel Xeon).", "r²SCAN relaxation in our DFT code, 4 runs (153 to 157 atoms): 155 to 443 s each on 16 vCPUs (AMD EPYC, Intel Xeon).", "r²SCAN single point in our DFT code (153 atoms): 818 s on 16 vCPUs (AMD EPYC).", "r²SCAN single point in our DFT code, 3 runs (155 to 157 atoms): 122 to 216 s each on 16 vCPUs (AMD EPYC, Intel Xeon)."]}